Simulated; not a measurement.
{"formula": "MgIn3Bi2", "space_group": "I4_1/amd", "property": "Bader charges", "method": {"name": "r²SCAN+rVV10, with Bader's analysis of the density", "program": "our DFT code", "known_error": "In our tests on over 100 crystals, our DFT code's and VASP's mean charges of an element differed by 0.01 e in the median, and by about 0.3 e at most, in perchlorates, where our DFT code's match a calculation with all the electrons."}, "notes": ["Sites are numbered by element in the order of the structure's list, and are given only where an element's atoms differ by 0.05 e or more.", "A Bader charge is not an oxidation state: in a salt it's usually smaller, and in an alloy it also counts how the atoms share the space.", "Our own script averages the atoms' charges, and gives any maximum of the density on a bond between two like atoms of a non-metal or metalloid to those atoms.", "Electrons between the atoms, as in an electride, count as an atom's unless the density has a maximum there.", "The values leave out spin–orbit coupling."], "values": {"mean_charges_e": {"Mg": 1.48, "In": 0.06, "Bi": -0.83}, "charges_of_unlike_sites_e": {"In1": -0.06, "In2": 0.12}, "mean_basin_volumes_Å3": {"Mg": 8.4, "In": 27.7, "Bi": 38.5}}, "structure": {"origin_choice": 2, "cell": {"a": 4.728, "c": 30.164}, "sites": [["Mg", "4a", 0, 0.75, 0.125], ["In", "4b", 0, 0.25, 0.375], ["In", "8e", 0, 0.25, 0.2152], ["Bi", "8e", 0, 0.25, 0.059]], "relaxed_in": "r²SCAN+rVV10", "starting_structure": "a calculated one from the Alexandria database"}, "ground_state": {"method": "r²SCAN+rVV10", "program": "our DFT code", "energy_above_hull_meV_per_atom": 69, "magnetic_order": "none"}, "run_times": {"this_property": ["Our DFT code, r²SCAN+rVV10 single point with Bader charges (12 atoms, 256 k-points): 40 s on 4 vCPUs (AMD EPYC)."]}}